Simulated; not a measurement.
{"formula": "B3AsO6", "space_group": "C2", "property": "Pockels effect", "method": {"name": "r²SCAN perturbation theory for χ⁽²⁾, the Raman tensors, the Born charges and the vibrations at Γ, in a clamped cell at 0 K and at low optical frequency", "program": "The DFT code, with our own scripts for combining those by Veithen, Gonze and Ghosez's formula", "known_error": "In our tests on ten bulk crystals with gaps over 1.5 eV in r²SCAN, a main entry was typically 16% from the measured one and 0.6 to 1.3 times it, but three or four times off against films of AlN and GaN, and other entries were rougher."}, "notes": ["r is in Voigt's notation, with x along a, y along b and z normal to both. Symmetry gives the entries that aren't listed, and all change sign in the inverted crystal.", "Each largest value is over all polarisations of the light and directions of the field. The field's sense, which isn't given, is the one that makes r positive, and its parts' signs follow that.", "A field E changes the refractive index n by −n³rE/2.", "The electrons' and the ions' parts are given for the six largest entries only.", "The remaining notes are on the crystal's structure and ground state.", "The gap in r²SCAN is typically 20 to 30% too narrow, by our tests."], "values": {"largest_r_pm_per_V": 11.9, "largest_n3r_pm_per_V": 65.1, "largest_n3r_over_the_permittivity_along_the_field_pm_per_V": 3.87, "of_the_largest_r": {"light_polarised": "at θ = 57° from z and φ = 122° from x", "field": "at θ = 36° from z and φ = 170° from x", "electrons_part_pm_per_V": 0.61, "ions_part_pm_per_V": 11.3, "clamped_permittivity_along_the_field": 33.2, "vibrations_that_give_most": [{"frequency_cm-1": 102, "part_pm_per_V": 10.9, "kinetic_energy": "55% on As and 36% on O"}]}, "of_the_largest_n3r_over_the_permittivity": {"light_polarised": "at θ = 50° from z and φ = 134° from x", "field": "at θ = 79° from z and φ = 102° from x", "refractive_index": 1.796, "r_pm_per_V": 4.28, "electrons_part_pm_per_V": 0.3, "ions_part_pm_per_V": 3.98, "clamped_permittivity_along_the_field": 6.4, "vibrations_that_give_most": [{"frequency_cm-1": 102, "part_pm_per_V": 2.73, "kinetic_energy": "55% on As and 36% on O"}, {"frequency_cm-1": 614, "part_pm_per_V": 0.47, "kinetic_energy": "84% on O and 13% on B"}]}, "r_pm_per_V": {"r43": -7.71, "r63": 5.82, "r41": 5.06, "r61": -4.66, "r32": -1.28, "r12": -0.89, "r22": -0.67, "r52": 0.58}, "electrons_parts_pm_per_V": {"r43": -0.37, "r63": 0.47, "r41": 0.51, "r61": 0.24, "r32": -0.27, "r12": 0.24}, "ions_parts_pm_per_V": {"r43": -7.34, "r63": 5.35, "r41": 4.55, "r61": -4.9, "r32": -1.01, "r12": -1.13}, "refractive_indices_for_light_polarised": {"along b": 1.646, "at θ = 48° from z and φ = 0° from x": 1.713, "at θ = 42° from z and φ = 180° from x": 1.878}}, "structure": {"cell": {"a": 6.969, "b": 5.096, "c": 6.286, "beta": 105.82}, "sites": [["B", "2a", 0, 0, 0], ["B", "4c", 0.2457, 0.8395, 0.797], ["As", "2b", 0, 0.2132, 0.5], ["O", "4c", 0.0913, 0.1767, 0.1933], ["O", "4c", 0.1522, 0.8361, 0.9561], ["O", "4c", 0.1929, 0.9848, 0.6058]], "relaxed_in": "r²SCAN", "starting_structure": "a calculated one from the Alexandria database"}, "ground_state": {"method": "r²SCAN", "program": "dft", "energy_above_hull_meV_per_atom": 8, "magnetic_order": "none"}, "notes_on_the_results": {"notes": ["The electrons' response keeps r²SCAN's own gap, which is about 5.3 eV on its k-mesh, though a mesh can miss the band edges. The cell is clamped, as above its acoustic resonances, so the part that a piezoelectric strain adds is left out.", "The product n³r is largest for about the same light and field as r."]}, "run_times": {"this_property": ["r²SCAN DFPT Raman tensors and χ⁽²⁾ with their ground state (10 atoms, 48 k-points, 100-point k-mesh for the density and further k-points of its own for the field's response): 27 s on 16 vCPUs (AMD EPYC).", "r²SCAN DFPT Γ-point phonons, permittivity and Born charges with their ground state (10 atoms, 96 k-points, further k-points of its own for the field's response): 18 s on 16 vCPUs (AMD EPYC).", "Together these used 12 vCPU-minutes."]}}